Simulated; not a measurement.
{"formula": "Bi2GeO5", "space_group": "Cmc2_1", "property": "point defect", "of": {"defect": "Bi on Ge's site"}, "method": {"name": "r²SCAN supercell at one k-point, searched from several starting structures in PBEsol, relaxed in VASP, given its energies by single points in our DFT code, corrected for its size, and set against HSE06's band edges, with VASP's changes of energy in a larger supercell of 144 atoms", "program": "VASP 6.6.1 for the supercells' structures, with our DFT code for their energies, our DFT code for the band edges and the permittivity, and pydefect 0.10.1 for the correction", "known_error": "This sort of defect wasn't checked systematically, but donors' levels deeper than 0.1 eV were 0.4 eV from measured ones on average, and anion vacancies' 0.6 eV, and localised holes were up to 0.8 eV too deep; formation energies were 0.5 eV off for Schottky and Frenkel pairs, nearly all in halides, and a like calculation of neutral oxygen vacancies was 0.8 eV off; those tests had no larger supercell. All those tests but the oxygen vacancies' had VASP's energies for the supercells, and not our DFT code's. The cells weren't relaxed again in our DFT code, which would usually change the energies only slightly. A capture's relaxation and emission peak are more sensitive to that."}, "notes": ["Charges from +1 to −1 were calculated, in a supercell of 64 atoms whose images lie 9.9 Å apart. There, at one mean-value k-point, away from Γ, VASP relaxed twelve defect structures with PBEsol, and then, with r²SCAN, the best at each charge that the defect held. A relaxation stops, often at its first step in the second functional, once it is predicted to gain under 4 meV more in the first or 8 meV in the second, and that gain is counted. One that runs out of steps may have up to 50 meV left. The size correction (after Kumagai and Oba) uses a static permittivity of 21 to 41 by axis.", "The remaining notes are on the crystal's structure and ground state.", "With spin–orbit coupling a gap in r²SCAN is usually too narrow, so it needn't be nearer the real one than the gap without."], "caution": "Some of these results are doubtful; see the notes after them.", "structure": {"cell": {"a": 15.722, "b": 5.519, "c": 5.401}, "sites": [["Bi", "8b", 0.1684, 0.2193, 0], ["Ge", "4a", 0, 0.3138, 0.4578], ["O", "4a", 0, 0.4163, 0.7719], ["O", "8b", 0.0959, 0.1682, 0.4065], ["O", "8b", 0.2481, 0.0146, 0.7236]], "relaxed_in": "r²SCAN", "starting_structure": "a calculated one from the Materials Project"}, "values": {"host_band_gap_eV": 3.76, "stable_charges": [1, 0, -1], "transition_levels": [{"charges": "+1/0", "above_valence_band_eV": null, "below_conduction_band_eV": null}, {"charges": "0/-1", "above_valence_band_eV": 1.29, "below_conduction_band_eV": 2.47, "kind": "hole localised at the defect"}], "formation_energy_with_fermi_level_at_valence_band_top_eV": {"+1": 0.71, "0": 1.76, "-1": 3.06}, "formation_energy_with_fermi_level_in_mid_gap_eV": 1.17, "growth_for_these_energies": {"favours_the_defect": "most", "chemical_potentials_from_elements_at_0_K_eV": {"Bi": -1.62, "Ge": -3.59}, "in_equilibrium_with": ["the phases into which the crystal would decompose, in its place", "O₂ gas at 1000 K and 1 bar", "solid Bi₁₂GeO₂₀ from the Materials Project"]}, "opposite_growth": {"chemical_potentials_from_elements_at_0_K_eV": {"Bi": 0.0, "Ge": -1.43}, "in_equilibrium_with": ["the phases into which the crystal would decompose, in its place", "elemental Bi", "solid Bi₄Ge₃O₁₂ from the Materials Project"], "adds_to_formation_energy_eV": 0.54}, "unpaired_electrons": {"+1": 0, "0": 1, "-1": 0}, "capture_of_a_carrier": {"charge_before": 0, "captures": "electron", "zero_phonon_line_eV": 2.47, "relaxation_energy_eV": 1.17, "mean_phonon_energy_meV": 42, "huang_rhys_factor": null, "classical_barrier_to_nonradiative_capture_eV": 0.36, "emission_peak_if_radiative_eV": 1.3, "emission_width_at_300_K_eV": 0.64}}, "ground_state": {"method": "r²SCAN", "program": "our DFT code", "energy_above_hull_meV_per_atom": 9, "magnetic_order": "none"}, "notes_on_the_results": {"notes": ["Aligned by the mean electrostatic potential, HSE06's valence-band top lies 0.54 eV below r²SCAN's, and its conduction-band bottom 0.26 eV above r²SCAN's, whose gap is 2.97 eV with the supercell's settings. These values leave out spin–orbit coupling, which narrows the ground state's gap by 0.27 eV. Unless it is said below, a deep level stays put while those edges move, so its depth changes by that edge's shift.", "The formation energies and levels are from single points in our DFT code with r²SCAN, at the same k-point, on the structures that VASP relaxed: the perfect cell's and the defect's at charges of +1, 0 and −1, and also as the trapped hole distorts it. The elements' energies are our DFT code's too, as the chemical potentials are. The structures, the spins, the orbitals that decide which states count, the changes in the larger supercell and the relaxation that follows a capture are VASP's. So are r²SCAN's own gap and band edges above, and the energy by which the perfect crystal traps a carrier, which therefore compares only roughly with the energies here.", "With r²SCAN, VASP also relaxed the states that are stable or nearly so in a larger supercell, of 144 atoms whose images lie 12.6 Å apart, and corrected them likewise. That changed their energies by −0.03 eV at +1, +0.01 eV at 0, −0.02 eV at 0 with the hole trapped and −0.01 eV at −1. The results include those changes, while the structures, the relaxation that follows a capture and any other state's energy are the first cell's. Counting from the valence-band top, the first cell alone gave (+1/0) unsettled at 1.05 eV; (0/−1) at 1.28 eV.", "The level (+1/0) isn't settled, since if the localised hole comes out too deep, it comes out too near the valence band. The crossing (+1/−1) doesn't depend on that, and lies 1.17 eV above the valence-band top. At the level (0/−1) the hole is localised on and around one O (one with 3 Bi neighbours). Its energy is taken from the orbital that it empties, in the distorted cell with that orbital filled, since r²SCAN would spread it out, and moves with the valence-band top from r²SCAN to HSE06.", "At a charge of +1, it has 4 O at 1.98 to 2.06 Å, where Ge had 4 O at 1.73 to 1.80 Å. At a charge of −1, it has 3 O at 2.07 to 2.14 Å, where Ge had 4 O at 1.73 to 1.80 Å (of which 1 O is now 2.74 Å away), and lies 0.4 Å off the site, and one O atom has moved 1.4 Å away from the defect's site. At a charge of 0 the defect has the localised hole. 32% of its orbital is on one O, with 30% on another O and 20% on one Bi nearby. The first O's 3 bonds to Bi, of 2.07 to 2.40 Å, lengthen by between 0.04 and 0.11 Å. The O moves 0.66 Å relative to those neighbours. A bond breaks between one Ge and one O, which part from 2.14 to 3.41 Å.", "These energies put the crystal 9 meV per atom above its competing phases of other formulas, which is within the functional's error, so it is taken as level with them, which narrows the chemical potentials' range or fixes them.", "At a charge of 0 the defect can capture an electron from the conduction-band bottom, which frees 2.47 eV. The atoms then move, by 13.8 amu^½ Å in mass-weighted distance, and give 1.17 eV to phonons, so the emission peaks at 1.30 eV. Of that relaxation, 0.34 eV is the correction for the cell's size, mostly for the ions' polarisation beyond it. The motion and its forces are only those within the cell. By the forces that set off that motion, the phonons' mean energy is 42 meV, and so the Huang–Rhys factor is 28. That makes the band 0.52 eV wide at half its height in the cold, and 0.64 eV at 300 K. The two states' parabolas cross 0.36 eV up, which is the classical barrier to capture without light. Any error in HSE06's gap passes into these energies. Stiff modes rule the phonons' mean energy, and far softer ones the atoms' motion, so that Huang–Rhys factor can't be trusted. In our tests in GaN, this method's emission peaks were 0.15 to 0.9 eV too low.", "By this method a hole also traps itself in the perfect crystal, by 0.38 eV, so no more than the rest of its depth binds it to the defect.", "These numbers aren't settled, and are only for information. Counted from the valence-band top, the runs put the level (+1/0) at 1.05 eV.", "O₂ is taken as no richer than at 1000 K and 1 bar, and all else is at 0 K. With the Fermi level less than 0.71 eV below the conduction-band bottom its energy is below zero, so it would form until it had pushed the Fermi level back.", "The charge 0 is stable by only 0.12 eV, which is within this method's error, so it may not be stable at all. Only the nearest neighbours are listed, so longer bonds may be left out. In such a compound of Bi, HSE06's gap may be too wide as well as too narrow, and the levels' depths err with it. The edges' error also passes into the formation energies of charged states, and of those with a shallow or localised carrier.", "The remaining notes are on the crystal's structure and ground state.", "Learned potentials relaxed some other structures of this formula and put them higher, and DFT didn't calculate them, so one may still be lower.", "Without spin–orbit coupling, a wide gap in r²SCAN of an oxide of Bi is typically within about 10% of the measured edge of absorption."]}, "run_times": {"this_property": ["Our DFT code, r²SCAN single point, 6 runs: from 23 s (16 atoms, 36 k-points) to 71 s (64 atoms, 1 k-point, spin-polarised) on 4 vCPUs (Intel Xeon), summing to 3.9 min.", "Our DFT code, HSE06 single point with band energies (16 atoms, 24 k-points, bands at 2 k-points): 41 s on 16 vCPUs (AMD EPYC).", "Our DFT code, r²SCAN single point with band energies, 2 runs (16 atoms, 100 k-points): 21 s (bands at 4 k-points) and 29 s (bands at 14 k-points) on 4 vCPUs.", "Our DFT code, r²SCAN DFPT Γ-point phonons, permittivity and Born charges with their ground state (16 atoms, 36 k-points, further k-points of its own for the field's response): 37 s on 16 vCPUs (AMD EPYC).", "Our DFT code, r²SCAN DFPT Γ-point phonons with their ground state (16 atoms, 200 k-points): 93 s on 16 vCPUs (AMD EPYC).", "pydefect, finite-size charge corrections, 24 runs: 2 to 4 s each on 4 vCPUs (AMD EPYC), summing to 53 s.", "Its runs, timed or not, include those on the perfect crystal, and any on an element, but not those behind its hull of competing phases."]}}